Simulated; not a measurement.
{"formula": "LaMg7Cu5", "space_group": "Imm2", "property": "optical response and colour of a metal", "method": {"name": "r²SCAN", "program": "dft", "known_error": "In our tests on 21 metals, its reflectance near 633 nm missed the measured one by 4 percentage points in the median, but by 19 to 28 in copper, TiN and AuAl₂, and in an earlier test by 38 in VN."}, "notes": ["The spectrum is that of independent particles, without local fields or spin–orbit coupling. The free electrons' damping isn't calculated, but taken as 0.1 eV. The transitions between bands are smeared by 0.1 eV, and their lifetimes, which would smooth peaks and dips, are left out.", "A reflectance is a flat surface's at normal incidence, and the colour is that of its mirror reflection in daylight. They and ε are means over polarisations. The film is free-standing and has that mean ε, and the sunlight is AM1.5G. The sphere is far smaller than the wavelength, and a value for a range is a mean over photon energy. The dip is the lowest clear local minimum from 390 to 750 nm, and its place is only rough.", "r²SCAN puts the filled d bands of Cu too high, so any transitions from them begin too low, in a true metal by some tenths of an eV. r²SCAN misplaces the f levels of La, so the transitions from or to them are unreliable.", "The lowest plasmon is taken as the first energy at which ε₁ rises through zero with an ε₂ under 2, or under 5 if that zero is sharp. The strongest peak of energy loss can lie far higher. Over 8 eV ε₁ often grazes zero, so the plasmon can be many eV wide, and another zero could have counted. Its energy hasn't been tested against measurement."], "structure": {"cell": {"a": 5.256, "b": 9.432, "c": 9.459}, "sites": [["La", "2a", 0, 0, 0], ["Mg", "2a", 0, 0, 0.3304], ["Mg", "2a", 0, 0, 0.6433], ["Mg", "2b", 0, 0.5, 0.259], ["Mg", "4d", 0, 0.2917, 0.4889], ["Mg", "4d", 0, 0.3472, 0.9682], ["Cu", "2b", 0, 0.5, 0.706], ["Cu", "8e", 0.2484, 0.2442, 0.2308]], "relaxed_in": "r²SCAN", "starting_structure": "a calculated one from the Alexandria database"}, "values": {"unscreened_plasma_energy_of_free_electrons_eV": 3.77, "least_unscreened_plasma_energy_over_polarisations_eV": 3.54, "polarisation_of_plasmon_and_onset": "along a", "lowest_plasmon_eV": 11.31, "interband_onset_eV": null, "reflectance_percent": {"450 nm": 61, "550 nm": 69, "633 nm": 69, "650 nm": 70}, "permittivity_at_633_nm": {"ε1": -12, "ε2": 14}, "dip_in_reflectance": {"wavelength_nm": 410, "reflectance_percent": 52}, "interband_ε2": {"0.5 eV": 166, "0.75 eV": 74, "1 eV": 43, "1.25 eV": 25, "1.5 eV": 18, "2 eV": 14, "3 eV": 8.6, "5 eV": 4.0}, "plasmonic_quality_−ε1/ε2_at_633_nm": 0.83, "colour_CIELAB": {"L*": 86, "a*": -2, "b*": 6, "C*": 6}, "sunlight_absorbed_by_an_opaque_piece_percent": 26, "daylight_through_a_10_nm_film_percent": 29, "width_of_hyperbolic_range_eV": 0.0, "absorption_of_a_small_sphere_in_water_um2_per_um3": {"400 to 700 nm": 22, "700 to 1350 nm": 3.3}, "mean_interband_ε2_from_800_to_2500_nm": 55}, "ground_state": {"method": "r²SCAN", "program": "dft", "energy_above_hull_meV_per_atom": 49, "magnetic_order": "none"}, "notes_on_the_results": {"notes": ["The free electrons' plasma energy is 3.77 eV (4.0 along a, 3.8 along b and 3.5 along c). The plasmon is given for light polarised along a, where the crystal conducts best. With the transitions between bands, the lowest plasmon lies at 11.31 eV, where that polarisation's ε₁ rises through zero and ε₂, with the free electrons' part, is 0.66.", "For light polarised along a, the ε₂ of the transitions between bands is already over 1 at 0.3 eV, the lowest energy that is looked at, so no onset is given. A clear window, in which it stays under 1 just above the plasmon, is looked for only where the plasmon lies under 5 eV.", "The absorption of a small sphere of it in water has no strong, clear peak between 0.5 and 5 eV, but rises to 132 μm² per μm³ by 5 eV. The sphere's plasmon needs ε₁ near −3.5 and a small ε₂."]}, "run_times": {"this_property": ["r²SCAN single point with independent-particle optics (13 atoms, 256 k-points, 128-point k-mesh for the optics, 171 bands, k·p interpolation between the k-points): 2.7 min on 4 vCPUs (AMD EPYC)."]}}